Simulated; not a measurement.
{"series": "added S (1/4 for each (1×1) cell), on bare (100) faces of the class: group IV", "what_changes": "the material, and with it the slab's cell and thickness", "about": "These values are gathered from the members' own records, and the series may have further members that aren't given here. A pair of members is compared in the methods that have both. The methods disagree on it if two put it in opposite orders, each by more than any stated margin, and it's otherwise too close to tell if one is within that margin. Signs are counted likewise. A percentage is null where the mean size is within the margin. Agreement between methods doesn't show that they're right.", "quantities": [{"quantity": "the mean energy of 1/2 S₂(g) → S(surface), in eV", "methods_and_checks": ["r²SCAN+rVV10, on the lowest structures that a search on learned potentials and DFT's relaxations found. A mean or a change counts from the starting surface. RPBE, rev-vdW-DF2 and HSE06 are single points on the r²SCAN+rVV10 structures and lattice, and of those only rev-vdW-DF2 has dispersion. The cell keeps the untreated lattice, so a modified layer can be strained. Energies have no zero-point, thermal or spin–orbit terms, and none is a barrier. Against measurements, r²SCAN+rVV10 overbound atoms on metals by a mean 12% of their bonds (28% for halogens), where RPBE erred by 5%, and its shifts of levels were off by 38%. Both missed our marks. No binding energy was checked on a semiconductor."], "members": [{"member": "bare Ge(100), with buckled dimers (p(2×2)), at 1.6 per nm²", "note": "Back bonds broken in the cell: 3. Added atoms that lie beneath a neighbour: 0. Atoms other than H, N, O, S and halogens that lie over 1.2 Å from the starting places that they best match: 1 Ge (up to 5.7 Å; 1 lifted by over 1.5 Å, and at most 2.7). New bonds among the surface's own atoms: 1 Ge–Ge.", "r²SCAN+rVV10": -1.73, "RPBE": -1.46, "rev-vdW-DF2": -1.74, "HSE06": -1.61}, {"member": "bare Si(100), with buckled dimers (p(2×2)), at 1.7 per nm²", "note": "The added atoms lie on the surface, and break none of its back bonds.", "r²SCAN+rVV10": -2.55, "RPBE": -2.04, "rev-vdW-DF2": -2.34, "HSE06": -2.44}], "agreement": {"margin": 0.03, "all methods": {"on_each_member's_sign": {"agree": 2, "disagree": 0}, "on_each_pair's_order": {"agree": 1, "disagree": 0}}, "RPBE against r²SCAN+rVV10": {"on_each_member's_sign": {"agree": 2, "disagree": 0}, "on_each_pair's_order": {"agree": 1, "disagree": 0}, "mean_difference": 0.39, "mean_absolute_difference_as_percent_of_the_mean_size": 18.2, "mean_absolute_difference_in_changes_between_members_as_percent_of_their_mean_size": 29.3}, "rev-vdW-DF2 against r²SCAN+rVV10": {"on_each_member's_sign": {"agree": 2, "disagree": 0}, "on_each_pair's_order": {"agree": 1, "disagree": 0}, "mean_difference": 0.1, "mean_absolute_difference_as_percent_of_the_mean_size": 5.1, "mean_absolute_difference_in_changes_between_members_as_percent_of_their_mean_size": 26.8}, "HSE06 against r²SCAN+rVV10": {"on_each_member's_sign": {"agree": 2, "disagree": 0}, "on_each_pair's_order": {"agree": 1, "disagree": 0}, "mean_difference": 0.115, "mean_absolute_difference_as_percent_of_the_mean_size": 5.4, "mean_absolute_difference_in_changes_between_members_as_percent_of_their_mean_size": 1.2}}}, {"quantity": "the rise of the vacuum level over the slab's inside, in eV", "methods_and_checks": [{"for": ["bare Ge(100), with buckled dimers (p(2×2)), at 1.6 per nm²"], "about": "r²SCAN+rVV10, on the lowest structures that a search on learned potentials and DFT's relaxations found. A mean or a change counts from the starting surface. RPBE, rev-vdW-DF2 and HSE06 are single points on the r²SCAN+rVV10 structures and lattice, and of those only rev-vdW-DF2 has dispersion. The cell keeps the untreated lattice, so a modified layer can be strained. Energies have no zero-point, thermal or spin–orbit terms, and none is a barrier. Against measurements, r²SCAN+rVV10 overbound atoms on metals by a mean 12% of their bonds (28% for halogens), where RPBE erred by 5%, and its shifts of levels were off by 38%. Both missed our marks. No binding energy was checked on a semiconductor. A rebuilt layer's shift of levels depends on the structure that its search ended in, which all the methods share. In 76 such layers a second search moved it by a mean 22% (0.24 eV) in r²SCAN+rVV10, and by up to 2 eV, with a change of sign. It moved 78 plain overlayers' shifts by a mean 4%, and seven of those by 0.05 to 0.5 eV."}, {"for": ["bare Si(100), with buckled dimers (p(2×2)), at 1.7 per nm²"], "about": "r²SCAN+rVV10, on the lowest structures that a search on learned potentials and DFT's relaxations found. A mean or a change counts from the starting surface. RPBE, rev-vdW-DF2 and HSE06 are single points on the r²SCAN+rVV10 structures and lattice, and of those only rev-vdW-DF2 has dispersion. The cell keeps the untreated lattice, so a modified layer can be strained. Energies have no zero-point, thermal or spin–orbit terms, and none is a barrier. Against measurements, r²SCAN+rVV10 overbound atoms on metals by a mean 12% of their bonds (28% for halogens), where RPBE erred by 5%, and its shifts of levels were off by 38%. Both missed our marks. No binding energy was checked on a semiconductor."}], "members": [{"member": "bare Ge(100), with buckled dimers (p(2×2)), at 1.6 per nm²", "r²SCAN+rVV10": 0.09, "RPBE": 0.1, "rev-vdW-DF2": 0.09, "HSE06": 0.11}, {"member": "bare Si(100), with buckled dimers (p(2×2)), at 1.7 per nm²", "r²SCAN+rVV10": 0.11, "RPBE": 0.12, "rev-vdW-DF2": 0.14, "HSE06": 0.14}], "agreement": {"margin": 0.03, "all methods": {"on_each_member's_sign": {"agree": 2, "disagree": 0}, "on_each_pair's_order": {"agree": 0, "disagree": 0, "too_close_to_tell": 1}}, "RPBE against r²SCAN+rVV10": {"on_each_member's_sign": {"agree": 2, "disagree": 0}, "on_each_pair's_order": {"agree": 0, "disagree": 0, "too_close_to_tell": 1}, "mean_difference": 0.01, "mean_absolute_difference_as_percent_of_the_mean_size": 10.0, "mean_absolute_difference_in_changes_between_members_as_percent_of_their_mean_size": null}, "rev-vdW-DF2 against r²SCAN+rVV10": {"on_each_member's_sign": {"agree": 2, "disagree": 0}, "on_each_pair's_order": {"agree": 0, "disagree": 0, "too_close_to_tell": 1}, "mean_difference": 0.015, "mean_absolute_difference_as_percent_of_the_mean_size": 15.0, "mean_absolute_difference_in_changes_between_members_as_percent_of_their_mean_size": null}, "HSE06 against r²SCAN+rVV10": {"on_each_member's_sign": {"agree": 2, "disagree": 0}, "on_each_pair's_order": {"agree": 0, "disagree": 0, "too_close_to_tell": 1}, "mean_difference": 0.025, "mean_absolute_difference_as_percent_of_the_mean_size": 25.0, "mean_absolute_difference_in_changes_between_members_as_percent_of_their_mean_size": null}}}]}